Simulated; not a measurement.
{"formula": "Ni2RuRh5", "space_group": "I4/mmm", "property": "magnetocrystalline anisotropy and orbital moments", "method": {"name": "r²SCAN with spin–orbit coupling, in the projected form, by second variation, summed by tetrahedra, without the spins' canting", "program": "dft", "known_error": "On 20 ferromagnetic metals in our tests, given their measured structures and orders, it had the measured easy direction for 16 and the anisotropy constant within a factor of two for 10, but another order can reverse its sign. r²SCAN has no unique form for spins that can tilt. On 60 random magnets with small cells, in the DFT code but with smearing, older PAW data and coarser k-meshes, the spin–orbit part in its multicollinear form, which we trust less, differed from the projected form's by a median of 21%, and had the other sign for 6."}, "notes": ["The anisotropy is for 0 K, and includes the dipolar energy. We haven't tested the orbital moments against measurements.", "An element's sites are numbered as they come in the structure.", "The remaining notes are on the crystal's structure and ground state.", "r²SCAN can give a metal moments that are too large, or that the real one lacks, and can choose the wrong order."], "caution": "The crystal's structure or ground state is in some doubt; see the notes after the results.", "structure": {"cell": {"a": 5.318, "c": 7.449}, "sites": [["Ni", "4c", 0, 0.5, 0], ["Ru", "2a", 0, 0, 0], ["Rh", "2b", 0, 0, 0.5], ["Rh", "8f", 0.25, 0.25, 0.25]], "relaxed_in": "r²SCAN", "starting_structure": "a calculated one from the Alexandria database"}, "values": {"anisotropy_constant_MJ_per_m3": -0.71, "anisotropy_energy_meV_per_magnetic_atom": -0.12, "easy_plane_at_right_angles_to": "c", "direction_is_clear_of_the_k_point_error": true, "field_that_turns_it_out_of_the_plane_T": 2.6, "spin_magnetisation_T": 0.69, "orbital_moments_μB": {"spins along c": {"Ni": 0.057, "Ru": 0.052, "Rh1": 0.053, "Rh2": 0.037}, "spins along a": {"Ni": 0.056, "Ru": 0.063, "Rh1": 0.049, "Rh2": 0.042}}}, "ground_state": {"method": "r²SCAN", "program": "dft", "energy_above_hull_meV_per_atom": 60, "magnetic_order": "ferromagnetic"}, "notes_on_the_results": {"notes": ["Spin–orbit coupling is added to the collinear state by second variation. In r²SCAN the spin moments within atomic spheres are Ni 1.03, Ru 1.21, Rh1 0.68, Rh2 0.62 μB. The magnetic atoms are taken to be those of Ni, Ru and Rh1.", "The spins lie in the plane at right angles to c. Along c they cost 0.116 meV per magnetic atom more, so K = −0.71 MJ/m³, to within about 0.15 from the k-points and how they are summed.", "In meV per magnetic atom, the energy along a less that along c is made of −0.108 from spin–orbit coupling in second variation with smearing, −0.008 from removing the smearing and −0.001 from the dipolar fields between the atoms (without a sample's shape). Half the change in each element's spin–orbit energy is Ni +0.092, Ru −0.099, Rh −0.096. That splits what two elements cause together equally between them, and would add up to the first part if second order were exact.", "Orbital moments are means over a site's atoms, projected on orthogonalised (Löwdin) atomic orbitals, in second variation, and positive where parallel to the atom's spin.", "As a magnet it has no easy axis, and so no magnetic hardness.", "The dipolar part is summed over the spin density of the run without spin–orbit coupling. It leaves out each atom's field on itself, taking an atom to be all the points that lie nearest to it.", "In its projected form, r²SCAN sees the spin density only along the direction that is being tested, so a tilt of the spins away from that direction has no exchange field. Symmetry lets the spins cant when they lie along some of these directions. The projected form leaves out the energy of that canting, which can exceed the whole anisotropy, and reverse its sign.", "The finest k-mesh has 9,261 points. The directions' energies are summed on it by tetrahedra, which have no smearing but converge more slowly with the k-mesh. The density, the spin and orbital moments and the elements' shares have a Gaussian smearing of 0.1 eV. The PAW data and the cutoff, of 528 eV, are the defaults of the DFT code.", "The remaining notes are on the crystal's structure and ground state.", "The ground state leaves out spin–orbit coupling, which is strong on Ru, and can change or remove the moments, and with them the order and any gap."]}, "run_times": {"this_property": ["r²SCAN single point (8 atoms, 7×7×7 k-mesh, spin-polarised): 18 s on 4 vCPUs (Intel Xeon).", "NumPy and SciPy, dipolar sum over the spin density: 4 s on 4 vCPUs (Intel Xeon).", "r²SCAN single point with force-theorem magnetic anisotropy, continued from the converged state, 2 runs (8 atoms, 7×7×7 k-mesh, spin-polarised): 2.9 min (14×14×14 k-mesh for the non-self-consistent bands) and 5.8 min (21×21×21 k-mesh for the non-self-consistent bands) on 4 vCPUs (Intel Xeon).", "Together these used 36 vCPU-minutes."]}}